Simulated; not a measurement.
{"formula": "La2ScIn", "space_group": "P2_1/m", "property": "altermagnetism and spin splitting", "method": {"name": "r²SCAN", "program": "dft", "known_error": "Its classing of a given order agreed with a second analysis for all 137 antiferromagnets in our tests, so it is as sure as the calculated order and structure."}, "caution": "The crystal's structure or ground state is in some doubt; see the notes after the results.", "structure": {"cell": {"a": 6.92, "b": 5.245, "c": 7.025, "beta": 104.76}, "sites": [["La", "2e", 0.1669, 0.25, 0.4075], ["La", "2e", 0.1757, 0.25, 0.9238], ["Sc", "2e", 0.6041, 0.25, 0.7769], ["In", "2e", 0.6285, 0.25, 0.2868]], "relaxed_in": "r²SCAN", "starting_structure": "a calculated one from the Alexandria database"}, "values": {"is_altermagnet": false, "largest_spin_moment_within_a_sphere_μB": 0.33}, "ground_state": {"method": "r²SCAN", "program": "dft", "energy_above_hull_meV_per_atom": 82, "magnetic_order": "antiferromagnetic"}, "notes_on_the_results": {"notes": ["In the calculated order, spins are parallel out to 3.61 Å, and opposed in all of the La2–Sc pairs at 3.83 Å and in all of the La1–La2 pairs at 3.89 Å. An element's sites are numbered as they come in the structure. The real crystal's pattern can be another.", "It isn't an altermagnet, since a translation takes one spin's atoms to the other's, which makes the two spins' bands the same at every k-point. None of the orders that were searched is one.", "The remaining notes are on the crystal's structure and ground state.", "DFT often gives a metal weak moments that the real one lacks, so this one's may not be real."]}}